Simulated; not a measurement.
{"formula": "MgCd4Se5", "space_group": "I-4", "property": "point defect", "of": {"defect": "V on Mg's site"}, "method": {"name": "HSE06 supercell at one k-point, with the atoms held where r²SCAN+rVV10 left them after a search in PBEsol, and corrected for its size", "program": "VASP 6.6.1, with our DFT code for the band gap and the permittivities, and pydefect 0.10.1 for the correction", "known_error": "Twelve levels of V to Ni in five semiconductors, none an oxide or halide, lay 0.2 eV too near the valence band on average and up to 0.75."}, "notes": ["Charges from +3 to −1 were calculated, in a supercell of 50 atoms whose images lie 9.6 Å apart. There, at one mean-value k-point, away from Γ, VASP relaxed 25 defect structures with PBEsol, and then, with r²SCAN+rVV10, the best at each charge that the defect held. A relaxation stops, often at its first step in the second functional, once it is predicted to gain under 4 meV more in the first or 8 meV in the second, and that gain is counted. One that runs out of steps may have up to 50 meV left. The size correction (after Kumagai and Oba) uses a static permittivity of 9.0.", "VASP then ran HSE06 on four of the defect's structures and on the perfect cell, with the atoms held. Those are the states that were stable in r²SCAN or might become so, with any other spin that lay lowest in PBEsol but that neither of the two could hold, and the hybrid hasn't tested any other charge. The valence-band top is the perfect cell's highest level, moved by r²SCAN's step from its k-point to the true top, and the gap of 1.9 eV is HSE06's by our DFT code.", "Where V has a partly filled d or f shell, its levels are less sure, since its structures and spins come from semilocal functionals, and a hybrid too can misplace such a shell.", "Only the nearest neighbours are listed, so longer bonds may be left out.", "The remaining notes are on the crystal's structure and ground state.", "The gap in r²SCAN+rVV10 is typically 20 to 30% too narrow, by our tests."], "values": {"host_band_gap_eV": 1.94, "stable_charges": [1, 0], "transition_levels": [{"charges": "+1/0", "above_valence_band_eV": 1.49, "below_conduction_band_eV": 0.45}]}, "structure": {"cell": {"a": 9.589, "c": 6.065}, "sites": [["Mg", "2a", 0, 0, 0], ["Cd", "8g", 0.1003, 0.2984, 0.5008], ["Se", "2c", 0, 0.5, 0.25], ["Se", "8g", 0.0973, 0.8044, 0.757]], "relaxed_in": "r²SCAN+rVV10", "starting_structure": "a calculated one, made by putting other elements into a structure from the Materials Project or the Crystallography Open Database and relaxing it with the learned potential PET-OMat"}, "ground_state": {"method": "r²SCAN+rVV10", "program": "our DFT code", "energy_above_hull_meV_per_atom": 6, "magnetic_order": "none"}, "notes_on_the_results": {"notes": ["As the Fermi level rises through the gap, the defect's charge goes from +1 to 0. (+1/0) lies 1.49 eV above the valence-band top and 0.45 eV below the conduction-band bottom. No negative state was found to be stable in the gap.", "Counting from the valence-band top, the study from r²SCAN+rVV10's energies, in the same gap, has (+2/+1) at 0.05 eV; (+1/0) at 1.63 eV.", "At a charge of +1, with two unpaired electrons and 92% of the atoms' spin on one V, it has 4 Se at 2.46 Å, where Mg had 4 Se at 2.56 Å. At a charge of 0, with three unpaired electrons and 94% of the atoms' spin on one V, it has 4 Se at 2.53 Å, where Mg had 4 Se at 2.56 Å."]}, "run_times": {"this_property": ["Our DFT code, r²SCAN single point, 2 runs (10 atoms): 7 s (32 k-points) and 14 s (160 k-points) on 4 vCPUs (AMD EPYC).", "Our DFT code, r²SCAN single point with band energies, 2 runs (10 atoms, 32 k-points): 7 s (bands at 3 k-points) and 23 s (bands at 45 k-points) on 4 vCPUs (AMD EPYC).", "Our DFT code, HSE06 single point (10 atoms, 45 k-points): 44 s on 16 vCPUs (Intel Xeon).", "Our DFT code, r²SCAN single point with band energies (10 atoms, 81 k-points, bands at 4 k-points): 11 s on 4 vCPUs (AMD EPYC).", "Our DFT code, r²SCAN DFPT Γ-point phonons, permittivity and Born charges with their ground state (10 atoms, 48 k-points, 192-point k-mesh for the density and further k-points of its own for the field's response): 6.6 min on 4 vCPUs (Intel Xeon Platinum 8488C).", "pydefect, finite-size charge corrections, 28 runs: 2 to 3 s each on 4 vCPUs, summing to 65 s.", "Its runs, timed or not, include those on the perfect crystal, and the semilocal search for the defect's structures."]}}